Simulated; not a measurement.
{"formula": "Ca3Cu4", "space_group": "Cmcm", "property": "Bader charges", "method": {"name": "r²SCAN, with Bader's analysis of the density", "program": "our DFT code", "known_error": "In our tests on over 100 crystals, our DFT code's and VASP's mean charges of an element differed by 0.01 e in the median, and by about 0.3 e at most, in perchlorates, where our DFT code's match a calculation with all the electrons."}, "notes": ["Sites are numbered by element in the order of the structure's list, and are given only where an element's atoms differ by 0.05 e or more.", "A Bader charge is not an oxidation state: in a salt it's usually smaller, and in an alloy it also counts how the atoms share the space.", "Our own script averages the atoms' charges, and gives any maximum of the density on a bond between two like atoms of a non-metal or metalloid to those atoms.", "Electrons between the atoms, as in an electride, count as an atom's unless the density has a maximum there."], "structure": {"cell": {"a": 4.245, "b": 10.45, "c": 13.197}, "sites": [["Ca", "4c", 0, 0.0146, 0.25], ["Ca", "8f", 0, 0.2729, 0.6039], ["Cu", "4a", 0, 0, 0], ["Cu", "4c", 0, 0.3227, 0.25], ["Cu", "8f", 0, 0.4402, 0.0836]], "relaxed_in": "r²SCAN", "starting_structure": "a calculated one from the Alexandria database"}, "values": {"mean_charges_e": {"Ca": 1.29, "Cu": -0.97}, "charges_of_unlike_sites_e": {"Cu1": -0.75, "Cu2": -1.39, "Cu3": -0.86}, "mean_basin_volumes_Å3": {"Ca": 15.6, "Cu": 24.9}}, "ground_state": {"method": "r²SCAN", "program": "our DFT code", "energy_above_hull_meV_per_atom": 9, "magnetic_order": "none"}, "run_times": {"this_property": ["Our DFT code, r²SCAN single point with Bader charges (14 atoms, 324 k-points): 24 s on 16 vCPUs (AMD EPYC)."]}}